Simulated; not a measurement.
{"formula": "GdTi6Sn4", "space_group": "R-3m", "property": "surface energy and work function", "of": {"face": "(1 0 -1 1)", "termination": "half a plane of Gd, with TiSn at 0.60 Å beneath it as cut"}, "method": {"name": "r²SCAN on a slab", "program": "dft", "known_error": "In our r²SCAN tests on four faces of Fe and Ni, work functions were 0.25 to 1.0 eV too low, and Fe's mean surface energy matched measurement; other magnets' are untested."}, "notes": ["The slab was started in the crystal's magnetic order, and no other was tried at the face.", "The surface stress is rough: in our test on one face of a metal, it went from 0.8 to 1.9 N/m with the mesh and the thickness.", "The moments are sizes, for each element's outermost atoms, however deep those lie. Each is within a sphere whose radius is about 0.4 of its atom's shortest bond, so a change in that bond at the face changes the value by that alone.", "The cut leaves half of one plane on each side, and a face that ends in a whole plane can have very different values.", "The cut breaks 17.6 Ti–Sn (2.87 to 2.96 Å), 8.8 Gd–Sn (2.96 to 3.36 Å), 8.8 Ti–Ti (3.01 Å) and 2.2 Sn–Sn (3.36 Å) bonds per nm², for the two new faces together.", "The slab is bare and stoichiometric. A learned potential (PET-OMat, with Tb for Gd) chose its cut and starting positions, from which r²SCAN relaxed it. A reconstruction may have been missed, and no other thickness was tried.", "The values leave out spin–orbit coupling.", "The remaining notes are on the crystal's structure and ground state.", "r²SCAN can give a metal moments that are too large, or that the real one lacks, and can choose the wrong order."], "caution": "The crystal's structure or ground state is in some doubt; see the notes after the results.", "structure": {"cell": {"a": 5.816, "c": 22.916}, "sites": [["Gd", "3a", 0, 0, 0], ["Ti", "18h", 0.1606, 0.8394, 0.4379], ["Sn", "6c", 0, 0, 0.1292], ["Sn", "6c", 0, 0, 0.3319]], "relaxed_in": "r²SCAN", "starting_structure": "a calculated one from the Open Quantum Materials Database", "slab": {"atoms": 66, "thickness_A": 14.8, "surface_cell": {"a": 5.82, "b": 15.64, "gamma": 90.0}}}, "values": {"surface_energy_J_per_m2": 1.45, "work_function_eV": 3.58, "tensile_surface_stress_averaged_over_directions_N_per_m": 1.0, "outer_atoms_move_out_from_slab_middle_A": {"Gd": -0.29}, "moment_within_spheres_of_topmost_atoms_μB": {"Gd": 7.14, "Ti": 1.34}, "their_moment_within_spheres_in_the_crystal_μB": {"Gd": 7.15, "Ti": 0.9}}, "ground_state": {"method": "r²SCAN", "program": "dft", "energy_above_hull_meV_per_atom": 0, "magnetic_order": "ferrimagnetic", "kind_of_order_is_decided_in_this_method": false}, "notes_on_the_results": {"notes": ["Another cut of this face gives 1.46 J/m², as the mean of its two sides.", "The remaining notes are on the crystal's structure and ground state.", "The magnetic order is undecided, since the lowest states are too close to rank with confidence."]}, "run_times": {"this_property": ["The learned potential PET-OMat, first guess at the structure, which DFT may not use (11 atoms): 8 s on 4 vCPUs (AMD EPYC).", "The learned potential PET-OMat, screening and relaxations of candidate slabs, 4 runs (at most 96 atoms): from 42 s (1 face) to 2.3 min (12 faces) on 16 vCPUs, summing to 4.7 min.", "r²SCAN relaxation in a fixed cell, 5 runs (spin-polarised, cell with vacuum): from 35 s (22 atoms, 49 k-points, 4 steps) to 9.3 min (66 atoms, 21 k-points, 7 steps) on 16 vCPUs (AMD EPYC), summing to 21 min.", "r²SCAN single point, 9 runs (spin-polarised): from 46 s (22 atoms, 100 k-points, cell with vacuum) to 7.3 min (66 atoms, 40 k-points, cell with vacuum) on 16 vCPUs (AMD EPYC), summing to 25 min.", "Together these used 13 vCPU-hours.", "These runs were for 5 cuts of its faces together."]}}